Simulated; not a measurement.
{"title": "A matched pair for the selective deposition of HfO₂: Hf(NMe₂)₄, with BuSH as the inhibitor, on W(110) and on H-terminated Si₃N₄", "precursor": "Hf(NMe₂)₄ [tetrakis(dimethylamido)hafnium]", "inhibitor": "BuSH [butanethiol]", "co-reactant": "H₂O [water]", "series": ["Selective deposition: Hf(NMe₂)₄ [tetrakis(dimethylamido)hafnium], after BuSH [butanethiol], on two surfaces. The first is bare W(110), and the second is each member in turn"], "method": "Plane-wave PAW DFT, on periodic slabs. Learned potentials quenched any glass and proposed the poses and paths, and r²SCAN+rVV10 refined the lowest, so it gives the structures, bond lengths and charges. The other functionals' energies are single points on those structures, with hybrids only where the slab has a gap. A lower pose or path may exist, and only a few sorts of first reaction were searched. On a layer those were up to three sorts at what is left of the surface, and one attack on the inhibitor.", "known_errors": "Such calculations failed our test of whether they predict a measured selectivity. A kinetic rule, which we fixed beforehand, turned their energies into a call of growth on one surface, on the other, or with no selectivity. It was right for 22 of 50 published cases (44%), where always saying “no selectivity” is right for 25. Of the 25 selective cases it got 6 and had 3 backwards, and it called 9 of the other 25 selective. Where all the functionals agreed it was right for 19 of 38. On 24 further cases it got 11, as does that same guess. This tests the slabs, the energies and that rule together, and says nothing of any one energy's accuracy. The simpler comparisons of rates that are given here weren't tested themselves, and neither they nor the methods' agreement should be read as a forecast of whether or where a film grows. Each surface is one small, ideal patch, which is taken to stay as it is. A rate is that of the most reactive site that was found, however scarce, so a face with few such sites can seem as reactive as one with many. Steps, grain boundaries, dirt, later reactions, the precursor's decomposition in the gas and the growth of nuclei are left out, so a ratio of first steps' rates isn't a film's selectivity. This method's transition states missed our check against measurements: r²SCAN+rVV10 put 18 of 19, mostly of small molecules on silicon and metals, lower against the gas than experiments do, and was off by 0.38 eV on average (76% of their mean size, or 3.7 decades in a rate at 250 °C), and rev-vdW-DF2 by 0.30 eV (59%). A second check judged r²SCAN+rVV10's mean errors by pass marks that we fixed beforehand. Its measurements are mostly of small molecules, and its desorptions mostly of weakly bound ones, near 200 K. The 55 free-energy barriers to desorption from metals were 22% off, mostly too high, which passes, but is no better than guessing one value for all (rev-vdW-DF2 was 30% off, mostly too low, and misses). Without Au and Ag r²SCAN+rVV10's error is 32%, which would miss. The 31 on bare oxides and graphite were 18% off, which passes (rev-vdW-DF2 was 29% off, and misses). The 20 prefactors of desorption were 1.5 decades off, mostly too high, which only just passes, but is no better than guessing one value for all. The 16 free-energy barriers to a first reaction on metals were 26% off, mostly too low, which misses (rev-vdW-DF2 was 26% off, mostly too low, and misses). The 14 free-energy barriers to a layer's decomposition on metals were 51% off, mostly too high, which misses, and is no better than guessing one value for all (rev-vdW-DF2 was 50% off, and misses). The worst was four times too high, in a perfect layer that left its fragments no free site, and 3 more layers gave no value. The 10 chances that a precursor reacts at a collision were 4.2 decades off, too high in 8, which misses, and is no better than guessing one value for all (rev-vdW-DF2 was 4.0 decades off, too high in 8, and misses). About half of those references are our estimates from the dose that saturates a face, whereas the calculation is for its best site. The 12 chances that H₂ or CH₄ reacts at a collision with a metal were 1.6 decades off, too high in 12, which passes (rev-vdW-DF2 was 1.0 decades off, too high in 10, and passes). The 43 full layers' densities were 27% off, which misses. On metals the outcome was right for 42 of 43 molecules that react on heating, and 18 of 27 that leave whole, which misses. Another 5 of its slowest cases hadn't ended. No rate was checked for a precursor of Mo, Ru or Hf, on a native oxide, or for any precursor on a layer.", "definitions": "Energies are electronic ones, in eV, with no zero-point term. A binding energy, a top and a reaction energy count from the surface and the molecule apart, and are negative where they lie lower. A reaction's top is its highest saddle, or what stands in for one, and its products may lie higher still. Its barrier is that top above the whole molecule's bound state, as it's given. No barrier was searched between that state and the gas or a path's start, so the desorption barrier is taken as the binding's size. A reaction's values are those of the site where its path was followed, and its product may lie lower at another. A table of the fastest reaction's rates takes each method's own fastest at each temperature. But on a layer each reaction's way in from the gas was followed too, and gives the top where it's the harder step. A layer's loss counts from the intact layer, with any co-reactant apart. It's that of one of the better-held molecules, so a weaker one may go sooner, and the last ones later. A method that has no value for it is given r²SCAN+rVV10's in the fates. Those and the uptakes are a freshly dosed layer's, before any co-reactant. A star marks what is bound to the surface, and ·H a molecule or ligand that has taken up a hydrogen.", "rates": {"about": "Rates are by transition-state theory, from each named method's energies on r²SCAN+rVV10's structures, with a value for each temperature. The spread is the range of the methods' logarithms. rev-vdW-DF2 and optB88-vdW are close kin, so their agreement shows little. Gases are ideal, with their translation, rigid rotation, symmetry number and spin. Calculated vibrations are r²SCAN+rVV10's harmonic ones, of the whole molecule and of the surface's light atoms that it engages. A small imaginary one counts as real, and any under 50 cm⁻¹ is raised to that. Estimated vibrations come from a rule of ours, which turns a gas's rigid motions into soft vibrations and is fitted to calculated ones, so their prefactors are only typical ones. On 919 calculated states, most of them outside that fit, it misses the free energy's thermal part by 12% on average (about 13-fold in a rate at 280 °C), and by far more with bulky ligands, so it's shifted to match a like calculated state where there is one. For a bulky precursor that is bonded or reacting on an insulator's layer, that shift instead comes from fits of ours to how tightly its structure is held, made on about 4,000 calculated states. With each face left out in turn, they miss those states' thermal part by 5% on average (about threefold in a rate at 250 °C). They're less sure in the most crowded states, and at a top that is no saddle. On a conductor's layer the same fits are used, and are less sure, since they were made on insulators. They're corrected there by half of their mean miss on the clean face, for that precursor or else for others. Every site is taken to cover 0.2 nm², to match the calculated one, to ignore its neighbours and to trap each molecule that strikes it while it's empty. Desorption follows from that by detailed balance. “At once” marks a constant over kT/h, about 10¹³ s⁻¹, where this theory fails and no spread is given. A reaction's rate is how fast an unreacted site is converted for good, if that were its only reaction. A product can fall back until its by-product leaves, or until a further step uses it up, which is assumed to take a second. Only the time that a site spends unreacted is counted, so a rate can exceed that step's. A reaction with no barrier, whose product lies below the bound molecule, is taken straight from the gas, with no wait as that molecule, so its rate is an upper limit. A layer's group that leaves as a molecule counts as lost only once it's in the gas. An H atom that splits off an arriving molecule on a metal is assumed not to return. The rate includes the wait for a molecule, so it can't exceed the collisions, and methods that all reach that limit may still differ on the barrier. Tunnelling, other conformers and a weakly bound molecule's free gliding are left out, so the spread isn't the whole error. These are single steps on an ideal face, and not rates of growth.", "celsius": [150, 250, 350], "pressures_Pa": {"precursor": 10, "inhibitor": 100, "co-reactant": 100}}, "surfaces": {"W(110)": {"is": "bare W(110)", "work_function_eV": {"r²SCAN+rVV10": 4.99}}, "H-terminated Si₃N₄": {"is": "β-Si₃N₄(0001) with 6.0 Si–H and 6.0 NH per nm²", "note": "The crystal's own narrow channels run straight through the slab, to its held back.", "slab's_band_edges_from_the_vacuum_eV": {"r²SCAN+rVV10": {"highest_filled": -5.17, "lowest_empty": -0.59}, "HSE06-D3(BJ)": {"highest_filled": -5.73, "lowest_empty": -0.74}}}}, "precursor_on_the_clean_surfaces": {"W(110)": {"cell": "1.13 nm², 64 atoms before the gas, 3×3 k-points and 510 eV", "whole_molecule": {"held_by": "3 bonds between its Hf and the face's W and 3 bonds between its N and the face's W", "shortest_distances_Å": {"its Hf to the face's W": 2.97, "its N to the face's W": 2.3}, "its_most_stretched_bond": "Hf–N, by 7%", "bader_charge_of_the_bound_molecule_e": -0.37, "binding_energy_eV": {"r²SCAN+rVV10": -4.02, "rev-vdW-DF2": -3.41, "optB88-vdW": -3.36, "spread": "0.66 eV (16%)"}, "vibrations": "calculated", "desorption": {"log10_prefactor_per_second_at_250_C": 23.8, "log10_rate_constant_per_second": {"r²SCAN+rVV10": [-23.7, -14.6, -8.5], "rev-vdW-DF2": [-16.6, -8.8, -3.6], "optB88-vdW": [-15.9, -8.3, -3.2], "spread": [7.8, 6.3, 5.3]}}}, "fastest_reaction_by_r²SCAN+rVV10_at_250_C": {"equation": "Hf(NMe₂)₄ → C₈H₂₃HfN₄* + H*, by C–H scission", "sort": "scission of one of its C–H bonds", "lengths_at_its_top_Å": {"C–H, parting": 1.48}, "bader_charge_of_the_gas's_atoms_at_its_end_e": -1.24, "reaction_energy_eV": {"r²SCAN+rVV10": -4.89, "rev-vdW-DF2": -4.13, "optB88-vdW": -3.96, "spread": "0.93 eV (19%)"}, "vibrations": "calculated", "log10_prefactor_per_second_at_250_C": 13.2}, "other_reactions": [{"equation": "Hf(NMe₂)₄ → Hf(NMe₂)₃* + NMe₂*", "doubts": ["Some of these results are doubtful; see the notes after them."], "r²SCAN+rVV10": {"reaction_energy_eV": -4.24}, "notes_on_the_results": {"doubts": ["At 250 °C its product mostly falls back.", "One of its bonds parts where no saddle was located, so its saddle is that of another stage."]}}]}, "H-terminated Si₃N₄": {"cell": "1.50 nm², 141 atoms before the gas, 1×1 k-points and 510 eV", "whole_molecule": {"held_by": "no bond or hydrogen bond, going by distances", "shortest_distances_Å": {"its Hf to the face's N": 3.13}, "bader_charge_of_the_bound_molecule_e": 0.01, "binding_energy_eV": {"r²SCAN+rVV10": -0.84, "rev-vdW-DF2": -0.65, "optB88-vdW": -0.96, "HSE06-D3(BJ)": -0.99, "ωB97M-V": -1.02, "spread": "0.37 eV (44%)"}, "vibrations": "calculated", "desorption": {"log10_rate_constant_per_second": {"r²SCAN+rVV10": [12.2, "at once", "at once"], "rev-vdW-DF2": ["at once", "at once", "at once"], "optB88-vdW": [10.6, 12.6, "at once"], "HSE06-D3(BJ)": [10.3, 12.4, "at once"], "ωB97M-V": [9.9, 12.0, "at once"]}}}, "fastest_reaction_by_r²SCAN+rVV10_at_250_C": {"equation": "N–H* + Hf(NMe₂)₄ → N–Hf(NMe₂)₃* + HNMe₂", "sort": "exchange of its NMe₂ with the face's N–H", "lengths_at_its_top_Å": {"N–H, parting": 2.48, "H–N, forming": 1.02, "Hf–N, forming": 2.46}, "reaction_energy_with_the_by_product_in_the_gas_eV": {"r²SCAN+rVV10": -0.3, "rev-vdW-DF2": -0.13, "optB88-vdW": -0.32, "HSE06-D3(BJ)": -0.55, "ωB97M-V": -0.45, "spread": "0.42 eV (140%)"}, "the_same_with_the_product_settled_to_a_lower_form_which_the_rates_do_not_use_eV": {"r²SCAN+rVV10": -0.64, "rev-vdW-DF2": -0.47, "optB88-vdW": -0.67, "HSE06-D3(BJ)": -0.86, "ωB97M-V": -0.83, "spread": "0.39 eV (61%)"}, "desorption_barrier_of_the_by_product_eV": "The products lie under 0.1 eV higher apart than where the path ended, which may be a strained state.", "vibrations": "calculated", "log10_prefactor_per_second_at_250_C": 10.0}, "other_reactions": [{"equation": "Si–H* + Hf(NMe₂)₄ → Si–NMe₂* + HfH(NMe₂)₃", "r²SCAN+rVV10": {"reaction_energy_with_the_by_product_in_the_gas_eV": 0.26}}]}}, "inhibitor_on_the_clean_surfaces": {"W(110)": {"cell": "1.13 nm², 64 atoms before the gas, 3×3 k-points and 510 eV", "whole_molecule": {"held_by": "2 bonds between its S and the face's W", "shortest_distances_Å": {"its S to the face's W": 2.42}, "bader_charge_of_the_bound_molecule_e": -0.22, "binding_energy_eV": {"r²SCAN+rVV10": -2.16, "rev-vdW-DF2": -1.87, "optB88-vdW": -1.83, "spread": "0.33 eV (15%)"}, "vibrations": "calculated", "desorption": {"log10_prefactor_per_second_at_250_C": 18.3, "log10_rate_constant_per_second": {"r²SCAN+rVV10": [-6.5, -1.8, 1.4], "rev-vdW-DF2": [-3.0, 1.1, 3.8], "optB88-vdW": [-2.5, 1.5, 4.2], "spread": [4.0, 3.3, 2.8]}}}, "fastest_reaction_by_r²SCAN+rVV10_at_250_C": {"equation": "BuSH → SBu* + H*, by S–H scission", "doubts": ["Some of these results are doubtful; see the notes after them."], "sort": "scission of its S–H bond", "bader_charge_of_the_gas's_atoms_at_its_end_e": -1.09, "reaction_energy_eV": {"r²SCAN+rVV10": -3.86, "rev-vdW-DF2": -3.41, "optB88-vdW": -3.32, "spread": "0.54 eV (14%)"}, "vibrations": "calculated", "notes_on_the_results": {"doubts": ["No barrier was found on the path to its product, so its rate is an upper limit."]}}, "other_reactions": [{"equation": "BuSH → C₄H₉* + S* + H*, in which further bonds part too", "doubts": ["Some of these results are doubtful; see the notes after them."], "r²SCAN+rVV10": {"reaction_energy_eV": -5.55}, "notes_on_the_results": {"doubts": ["Bonds other than its own changed too, and the energies include that.", "A path with a saddle 0.62 eV lower was passed over, for its poorer product or its other stages.", "Its reaction energy is that of a lower form of the product, to which no way was calculated."]}}]}, "H-terminated Si₃N₄": {"cell": "1.50 nm², 141 atoms before the gas, 1×1 k-points and 510 eV", "whole_molecule": {"held_by": "1 hydrogen bond between its S and the face's H", "shortest_distances_Å": {"its S to the face's H": 2.64}, "bader_charge_of_the_bound_molecule_e": 0.01, "binding_energy_eV": {"r²SCAN+rVV10": -0.56, "rev-vdW-DF2": -0.53, "optB88-vdW": -0.68, "HSE06-D3(BJ)": -0.67, "ωB97M-V": -0.63, "spread": "0.15 eV (27%)"}, "vibrations": "calculated", "desorption": {"log10_prefactor_per_second_at_250_C": 16.7, "log10_rate_constant_per_second": {"r²SCAN+rVV10": [11.3, 12.4, 13.0], "rev-vdW-DF2": [11.7, 12.6, "at once"], "optB88-vdW": [9.9, 11.2, 12.1], "HSE06-D3(BJ)": [9.9, 11.2, 12.1], "ωB97M-V": [10.4, 11.7, 12.4], "spread": [1.8, 1.4, null]}}}, "fastest_reaction_by_r²SCAN+rVV10_at_250_C": {"equation": "Si–H* + BuSH → Si–SBu* + H₂", "sort": "coupling of its S–H with the face's Si–H, which frees H₂", "lengths_at_its_top_Å": {"Si–H, parting": 1.71, "S–H, parting": 1.74, "H–H, forming": 0.93, "S–Si, forming": 2.59}, "reaction_energy_with_the_by_product_in_the_gas_eV": {"r²SCAN+rVV10": -0.69, "rev-vdW-DF2": -0.67, "optB88-vdW": -0.77, "HSE06-D3(BJ)": -0.76, "ωB97M-V": -0.69, "spread": "0.10 eV (14%)"}, "desorption_barrier_of_the_by_product_eV": {"r²SCAN+rVV10": 0.06, "rev-vdW-DF2": 0.07, "optB88-vdW": 0.09, "HSE06-D3(BJ)": 0.08, "ωB97M-V": 0.08, "spread": "0.03 eV"}, "vibrations": "calculated", "log10_prefactor_per_second_at_250_C": 11.6}, "other_reactions": [{"equation": "BuSH → SBu* + H*, by S–H scission, opening one of the face's Si–N bonds", "r²SCAN+rVV10": {"reaction_energy_eV": 0.52}, "notes_on_the_results": {"doubts": ["At 250 °C its product mostly falls back.", "A path with a saddle 0.18 eV lower was passed over, for its poorer product or its other stages."]}}]}}, "inhibitor_layers": {"W(110)": {"form": "a layer of C₄H₉S from BuSH, held by S–W bonds (BuSH → C₄H₉S* + ½ H₂)", "molecules_in_the_cell": 9, "molecules_per_nm2": 6.1, "height_Å": 8.1, "bonds_to_the_face": {"S–W": {"for_each_molecule": 2.9, "mean_Å": 2.48}}, "share_of_the_face_hidden_from_above": 0.99, "widest_opening_from_above_Å": 0.4, "widest_opening_with_one_missing_Å": 3.0, "energy_of_adding_the_first_eV": {"r²SCAN+rVV10": -2.84, "rev-vdW-DF2": -2.58, "optB88-vdW": -2.56, "spread": "0.28 eV (10%)"}, "loss_by_heat": {"equation": "C₄H₉S* → C₄H₉* + S*", "doubts": ["Some of these results are doubtful; see the notes after them."], "vibrations": "calculated and estimated", "notes_on_the_results": {"doubts": ["By r²SCAN+rVV10 at 250 °C its product mostly falls back, so its rate of crossing is an upper limit on its decomposing by this path.", "In C₄H₉S* → C₄H₉* + S* nothing was followed to the gas. Its products were reached by no joined path, and may still lie far above their lowest places. So the molecule may decompose nearly as fast as it crosses that top.", "Its reaction energy is that of a lower form of the product, to which no way was calculated.", "The layer is crowded, in that its weakest molecule gains 0.6 eV less than a lone one in r²SCAN+rVV10. Any one molecule's loss can relieve that, so a fast loss may only thin the layer."]}}, "loss_by_H₂O": {"equation": "C₄H₉S* + H₂O → BuSH + OH*", "doubts": ["Some of these results are doubtful; see the notes after them."], "note": "In r²SCAN+rVV10 its top is crossed far faster than this, and the rate is set by the escape of what leaves.", "vibrations": "calculated", "notes_on_the_results": {"doubts": ["This is of H₂O's binding. The face has rearranged under the bound molecule, in that 1 of its W–S bonds parted. The binding includes that, and no barrier to it was searched for.", "The layer is crowded, in that its weakest molecule gains 0.6 eV less than a lone one in r²SCAN+rVV10. Any one molecule's loss can relieve that, so a fast loss may only thin the layer."]}}}, "H-terminated Si₃N₄": {"no_layer": "No layer was built, since by r²SCAN+rVV10 the whole molecule leaves within a second even at 100 °C, and no reaction that was found would leave a lasting product within an hour at 1 kPa and up to 400 °C."}}, "precursor_on_a_full_layer": {"W(110)": {"note": "These take the layer as given, though r²SCAN+rVV10 doesn't show it to stay at 150 or 250 or 350 °C.", "cell": "1.48 nm², with 210 atoms in the slab and its layer, 2×2 k-points and a cutoff of 510 eV", "whole_molecule": {"held_by": "no bond or hydrogen bond, going by distances", "shortest_distances_Å": {"its H to an inhibitor's H": 2.23}, "height_of_its_Hf_above_the_undisturbed_layer's_highest_heavy_atom_Å": 4.3, "bader_charge_of_the_bound_molecule_e": 0.01, "binding_energy_eV": {"r²SCAN+rVV10": -0.49, "rev-vdW-DF2": -0.42, "optB88-vdW": -0.67, "spread": "0.25 eV (51%)"}, "vibrations": "estimated", "desorption": {"log10_rate_constant_per_second": {"r²SCAN+rVV10": ["at once", "at once", "at once"], "rev-vdW-DF2": ["at once", "at once", "at once"], "optB88-vdW": [12.4, "at once", "at once"]}}}}}, "precursor_on_a_layer_with_one_molecule_missing": {"W(110)": {"note": "These take the layer as given, though r²SCAN+rVV10 doesn't show it to stay at 150 or 250 or 350 °C.", "cell": "1.48 nm², with 196 atoms in the slab and its layer, 2×2 k-points and a cutoff of 510 eV", "whole_molecule": {"held_by": "no bond or hydrogen bond, going by distances", "shortest_distances_Å": {"its N to an inhibitor's H": 2.6}, "height_of_its_Hf_above_the_undisturbed_layer's_highest_heavy_atom_Å": 3.1, "bader_charge_of_the_bound_molecule_e": 0.01, "binding_energy_eV": {"r²SCAN+rVV10": -0.66, "rev-vdW-DF2": -0.57, "optB88-vdW": -0.87, "spread": "0.30 eV (45%)"}, "vibrations": "estimated", "desorption": {"log10_rate_constant_per_second": {"r²SCAN+rVV10": [12.6, "at once", "at once"], "rev-vdW-DF2": ["at once", "at once", "at once"], "optB88-vdW": [10.1, 11.8, 13.0]}}}, "fastest_reaction_by_r²SCAN+rVV10_at_250_C": {"equation": "Hf(NMe₂)₄ → C₈H₂₃HfN₄* + H*, by C–H scission", "doubts": ["Its way in between the inhibitors wasn't followed all the way from the gas, and may have a higher point.", "Some of these results are doubtful; see the notes after them."], "sort": "scission of one of its C–H bonds", "lengths_at_its_top_Å": {"C–H, parting": 1.94}, "reaction_energy_eV": {"r²SCAN+rVV10": 0.34, "rev-vdW-DF2": 0.52, "optB88-vdW": 0.22, "spread": "0.30 eV (88%)"}, "vibrations": "estimated", "log10_prefactor_per_second_at_250_C": 8.5, "notes_on_the_results": {"doubts": ["Its saddle wasn't followed down to the reactants and the products.", "Its product has a HfC₈H₂₃N₄ with no bond to the face or the layer. Whether that would stay wasn't calculated.", "The search met a form of the layer that lies 0.20 eV below the one that it was given, and its energies count from that."]}}, "notes_on_the_results": {"doubts": ["The search met a form of the layer that lies 0.20 eV below the one that it was given, and its energies count from that."]}}}, "comparison": {"about": "These are calculated steps on ideal slabs, and no forecast of whether or where a film grows, even where the methods agree. A rule that we built on such steps called 22 of 50 published cases of selective deposition rightly (44%), where always saying “no selectivity” gets 25. What follows comes from the same states as the rates above. The precursor's uptake is how often an empty site gains it for at least a second. Where the bound molecule stays that long, every collision is assumed to count, less any that a calculated saddle before that state turns back. Otherwise it's the collisions times the chance of its likeliest reaction that leaves its central atom there. It has a range where a product can fall back or carry that atom off, or where the whole molecule, if it ignored its neighbours, would fill most sites but leaves within a second, as the further step that uses that state up takes a second or no time. Where r²SCAN+rVV10 has a by-product leave within that second, its calculated exit is the further step, and gives no range. By our own criterion the inhibitor stays where a lone molecule takes the layer's form within 100 s at 100 Pa, and then can't return to the gas within a second. A form that loses an H to a metal, or an acidic one to a bare metallic nitride's N or a metal's adsorbed O (whose hop to the metal is assumed), stays instead unless it's over 0.2 eV uphill in free energy, with that H adsorbed or gone as H₂ at 0.1 Pa, and always where we lack the H's energy. The layer is then taken to be complete, unless heat removes one of its molecules, or takes one over the top of a scission on a metal (other than a β hydrogen's), within a second, which may only thin it, and the precursor then has no rate. Nor has it where a form that wouldn't last crosses such a top, or loses one of two fragments other than H, sooner than it returns to the gas. Otherwise, where no form stays the surface is taken to be clean, though a few molecules may still break there, and where only another form does, whose layer wasn't calculated, the precursor has no rate. A layer is full by our own cut-off on what a further molecule gains, and a missing molecule's site is as it was before the inhibitor came. Further bonds, cross-links and reactions of a molecule's leftover ligands are left out, and only a few sorts of loss were searched. A form that has given off a by-product is assumed not to return, though on a hydroxylated oxide it might, by taking a neighbouring OH's proton.", "the_inhibitor's_fate": {"W(110)": {"r²SCAN+rVV10": ["thins or decomposes", "thins or decomposes", "thins or decomposes"], "rev-vdW-DF2": ["thins or decomposes", "thins or decomposes", "thins or decomposes"], "optB88-vdW": ["thins or decomposes", "thins or decomposes", "thins or decomposes"]}, "H-terminated Si₃N₄": {"r²SCAN+rVV10": ["reacts too slowly to stay", "reacts too slowly to stay", "reacts too slowly to stay"], "rev-vdW-DF2": ["reacts too slowly to stay", "reacts too slowly to stay", "reacts too slowly to stay"], "optB88-vdW": ["reacts too slowly to stay", "reacts too slowly to stay", "reacts too slowly to stay"], "HSE06-D3(BJ)": ["reacts too slowly to stay", "reacts too slowly to stay", "reacts too slowly to stay"], "ωB97M-V": ["reacts too slowly to stay", "reacts too slowly to stay", "reacts too slowly to stay"]}}, "log10_of_the_precursor's_uptake_on_W(110)_over_that_on_H-terminated Si₃N₄": {"without the inhibitor": {"r²SCAN+rVV10": [14.8, 14.1, 13.5], "rev-vdW-DF2": [17.2, 16.0, 15.2], "optB88-vdW": [14.0, 13.5, 13.0], "spread": [3.2, 2.5, 2.2]}}, "at_250_C": {"without the inhibitor": "By r²SCAN+rVV10, on W(110) the precursor binds by 4.0 eV and stays, and is assumed to be taken up at every collision, which is an upper limit, as any barrier on its way in is left out. On H-terminated Si₃N₄ the precursor is taken up by reacting (N–H* + Hf(NMe₂)₄ → N–Hf(NMe₂)₃* + HNMe₂), at about 10^-10 s⁻¹. Its calculated uptake is at least tenfold faster on W(110) by all 3 methods."}}, "run_times": {"about": "Measured hours of all the calculations that this pair draws on, most of which other records share. A card is a GPU.", "programs": ["dft", "dft", "PET-MAD-S 1.6.0", "dft-python", "simple-dftd3 1.7"], "r²SCAN+rVV10": {"core_hours": 1741.05}, "rev-vdW-DF2": {"core_hours": 235.37}, "optB88-vdW": {"core_hours": 254.99}, "HSE06-D3(BJ)": {"core_hours": 33.97}, "ωB97M-V": {"core_hours": 105.8, "card_hours": 0.01}, "searches, and other runs": {"core_hours": 677.59, "card_hours": 0.27}}}